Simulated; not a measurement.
{"formula": "WMoSi4", "space_group": "C2/m", "property": "electric field gradients and quadrupole couplings", "method": {"name": "r²SCAN", "program": "dft", "known_error": "In our tests on 74 crystals, 83 quadrupole couplings of various elements lay typically 10% from the measured ones, and within 25% four times in five, though small ones can be far off."}, "notes": ["The gradients are for atoms at rest. Vzz is the tensor's principal value of largest size. A coupling is the size of eQVzz/h, for the isotope's tabulated quadrupole moment Q (Stone, IAEA, INDC(NDS)-0833, 2021). A site's number counts its element's sites in the structure's order.", "Spin–orbit coupling is left out, which can move the gradients at and beside W. In our tests it moved some heavy elements' by next to nothing, and Bi's in Bi₂Se₃ by over half.", "We haven't compared a gradient at W with measurement, so the known error doesn't cover it."], "caution": "Some of these results are doubtful; see the notes after them.", "values": {"sites": {"W": {"Vzz_1e21_V_per_m2": -16.8, "asymmetry": 0.02}, "Mo": {"Vzz_1e21_V_per_m2": -7.18, "asymmetry": 0.01, "Vzz_axis": "towards a neighbouring Si", "isotope": "95Mo", "quadrupole_coupling_size_MHz": 3.82, "highest_NQR_line_MHz": 1.15}, "Si1": {"Vzz_1e21_V_per_m2": -1.13, "asymmetry": 0.05}, "Si2": {"Vzz_1e21_V_per_m2": -1.06, "asymmetry": 0.03}}}, "structure": {"cell": {"a": 8.445, "b": 3.206, "c": 6.413, "beta": 112.31}, "sites": [["W", "2a", 0, 0, 0], ["Mo", "2c", 0, 0, 0.5], ["Si", "4i", 0.3349, 0, 0.1678], ["Si", "4i", 0.3351, 0, 0.6672]], "relaxed_in": "r²SCAN", "starting_structure": "a calculated one from the Alexandria database"}, "ground_state": {"method": "r²SCAN", "program": "dft", "energy_above_hull_meV_per_atom": 1, "magnetic_order": "none"}, "notes_on_the_results": {"notes": ["By Löwdin's projections, Mo's d orbitals hold 5.71 electrons, and dxy + dx²−y² − (dxz + dyz)/2 − dz² is −0.14, with z along the axis of Vzz. These counts move charge from anions to cations, so they compare only between sites with like neighbours, and to about 0.03 electron. A positive imbalance makes Vzz more positive, but uneven p orbitals, which aren't counted, often outweigh it.", "At W, Si1 and Si2, a coarser mesh of k-points may change the gradient by up to a quarter, or by 0.04 × 10²¹ V/m² where it is small."]}, "run_times": {"this_property": ["r²SCAN single point with electric field gradients, 2 runs (6 atoms): 10 s (2,304 k-points) and 19 s (5,880 k-points) on 16 vCPUs (AMD EPYC).", "r²SCAN single point (6 atoms, 1,152 k-points): 22 s on 4 vCPUs (AMD EPYC).", "Together these used 9.2 vCPU-minutes."]}}